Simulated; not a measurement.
{"formula": "Ta3C2P", "space_group": "P6_3/mmc", "property": "plasma frequency and Fermi velocity", "method": {"name": "r²SCAN", "program": "The DFT code and BoltzTraP2 26.3.1", "known_error": "In our tests on 28 metals, its plasma frequencies missed the measured ones by 13% in the median and were mostly too high, most of all in the magnets Fe and FeSn, at 1.7 and 2.6 times the measured."}, "notes": ["BoltzTraP2 interpolated the bands from 13920 irreducible k-points. The sums over the Fermi surface are at 300 K, without spin–orbit coupling. The plasma frequency is Drude's, unscreened. All electrons are taken to have one mean free path λ, which isn't calculated. Correlations that make electrons heavier are left out."], "structure": {"cell": {"a": 3.2, "c": 16.989}, "sites": [["Ta", "2a", 0, 0, 0], ["Ta", "4f", "1/3", "2/3", 0.1482], ["C", "4f", "1/3", "2/3", 0.5747], ["P", "2b", 0, 0, 0.25]], "relaxed_in": "r²SCAN", "starting_structure": "a calculated one from the Open Quantum Materials Database"}, "values": {"plasma_frequency_eV": 4.14, "rms_fermi_velocity_1e5_m_per_s": 4.95, "resistivity_times_mean_free_path_1e-16_ohm_m2": 15.2, "lowest_plasma_frequency_eV": 3.57, "highest_plasma_frequency_eV": 5.1, "resistivity_times_mean_free_path_along_best_axis_1e-16_ohm_m2": 10.6, "resistivity_times_mean_free_path_along_worst_axis_1e-16_ohm_m2": 19.4}, "ground_state": {"method": "r²SCAN", "program": "dft", "energy_above_hull_meV_per_atom": 57, "magnetic_order": "none"}, "notes_on_the_results": {"notes": ["The plasma frequency is 3.57 eV in the ab plane and 5.10 along c, with a root mean square of 4.14. On their own k-mesh, these sums have 0.34 states per eV and atom at the Fermi level.", "The resistivity times λ is 19.4 × 10⁻¹⁶ Ω m² in the ab plane and 10.6 along c, with a harmonic mean of 15.2."]}, "run_times": {"this_property": ["r²SCAN single point with band energies (12 atoms, 432 k-points, bands at 54 k-points): 13 s on 4 vCPUs (AMD EPYC).", "r²SCAN single point with band energies, 21 runs (12 atoms, 432 k-points): from 10 s (bands at 144 k-points) to 34 s (bands at 1,740 k-points) on 16 vCPUs (AMD EPYC), summing to 7.5 min.", "BoltzTraP2, band interpolation and Boltzmann transport, 5 runs (12 atoms, 8 bands): from 8 s (54 irreducible k-points) to 36 s (1,800 irreducible k-points) on 4 vCPUs (AMD EPYC), summing to 77 s.", "BoltzTraP2, band interpolation and Boltzmann transport, 2 runs (12 atoms, 8 bands): 2.8 min (5,292 irreducible k-points) and 21 min (13,920 irreducible k-points) on 32 vCPUs (Intel Xeon).", "Together these used 15 vCPU-hours."]}}